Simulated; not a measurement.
{"formula": "Ba2InMoO6", "space_group": "I4/mmm", "property": "phonon spectrum", "method": {"name": "harmonic phonons by finite displacements in r²SCAN+U", "program": "The DFT code for the forces and phonopy 4.13 for the interpolation, with our own scripts for the force constants and sums", "known_error": "In our tests of r²SCAN on magnetic insulators, mostly with a U, the highest optical frequency at Γ, without any longitudinal shift, was typically 1% from the measured one and at worst 35% (17 crystals), and the entropy, which lacks the spins' part, up to 22% too low (4)."}, "notes": ["The force constants are from frozen waves at 5 distinct wavevectors, on a superlattice that is at least 11 Å across.", "Its magnetic state has less symmetry than its space group, as has any distortion that comes with it, which can split modes, and where it makes two kinds of one named point, the softer is listed.", "The LO–TO splitting is from Born charges and ε∞ found by perturbation theory with PBEsol+U, on the crystal as relaxed in PBEsol+U, with a U of 4.38 eV on Mo, so the longitudinal modes and the highest frequency are less sure than the rest.", "The sums over the modes are given whether or not the crystal survives to each temperature, and leave out anharmonicity, thermal expansion and the spins' part.", "An instability between the calculated wavevectors could be missed, as could a weak one to a uniform strain.", "The Debye temperature is that of a Debye spectrum with the same mean frequency, and can lie far from the usual one, which rests on the sound waves.", "The dispersion's lines are in the reciprocal axes of the conventional cell, and run from Γ up to the wave that doubles the primitive cell. A point with * is interpolated, which is least sure for the lowest branches, and can make a real mode imaginary. At ζ = 0 the longitudinal modes have their shift for that direction. The moments make some equivalent directions unlike. Each line is only one of those, and its indices don't say which.", "Wavevectors q are in the reciprocal axes of the conventional cell.", "The remaining notes are on the crystal's structure and ground state.", "The gap in r²SCAN+U may be too narrow, but a U on Mo or W can also open a gap in a crystal that is really a metal.", "r²SCAN+U can choose the wrong magnetic order, or give one to a crystal that really has none.", "A U can give moments to a compound with one d electron that really has none, as it does the metal SrVO₃, and VO₂, whose ions really pair."], "structure": {"cell": {"a": 5.887, "c": 8.165}, "sites": [["Ba", "4d", 0, 0.5, 0.25], ["In", "2a", 0, 0, 0], ["Mo", "2b", 0, 0, 0.5], ["O", "4e", 0, 0, 0.2667], ["O", "8h", 0.2579, 0.2579, 0]], "relaxed_in": "r²SCAN+U (U = 2.7 eV on Mo)", "starting_structure": "a calculated one from the Alexandria database"}, "values": {"has_imaginary_modes": false, "highest_frequency_cm-1": 799, "optical_frequencies_at_gamma_cm-1": [62, 72, 72, 108, 111, 111, 115, 125, 125, 202, 215, 215, 223, 228, 228, 309, 309, 315, 323, 335, 339, 527, 527, 549, 549, 593, 799], "frequencies_at_zone_boundary_cm-1": {"q = (0, 0, 1)": [81, 89, 89, 93, 93, 106, 115, 115, 137, 140, 221, 221, 224, 224, 224, 262, 266, 266, 284, 285, 355, 355, 378, 413, 534, 534, 535, 606, 715, 772], "q = (1/2, 1/2, 0)": [82, 88, 90, 90, 94, 110, 115, 129, 137, 147, 202, 211, 213, 219, 220, 225, 242, 265, 266, 279, 342, 348, 376, 421, 528, 542, 543, 585, 685, 783], "q = (1/2, 0, 1/2)": [85, 89, 89, 90, 92, 103, 147, 151, 153, 156, 156, 189, 193, 205, 208, 210, 266, 277, 298, 308, 321, 323, 374, 406, 450, 489, 588, 590, 746, 784]}, "dispersion_cm-1": {"(ζ, 0, 0)": {"ζ = 0": [0, 0, 0, 62, 72, 72, 108, 111, 111, 115, 125, 141, 202, 215, 223, 227, 228, 267, 309, 315, 323, 335, 339, 394, 527, 527, 549, 593, 681, 799], "ζ = 1/2*": [72, 76, 91, 99, 100, 114, 120, 146, 151, 159, 165, 176, 191, 206, 220, 233, 246, 277, 296, 315, 315, 322, 385, 400, 449, 538, 591, 593, 702, 791], "ζ = 1": [81, 89, 89, 93, 93, 106, 115, 115, 137, 140, 221, 221, 224, 224, 224, 262, 266, 266, 284, 285, 355, 355, 378, 413, 534, 534, 535, 606, 715, 772]}, "(ζ, ζ, 0)": {"ζ = 0": [0, 0, 0, 62, 72, 72, 108, 111, 111, 115, 125, 141, 202, 215, 223, 227, 228, 267, 309, 315, 323, 335, 339, 394, 527, 527, 549, 593, 681, 799], "ζ = 1/4*": [59, 64, 91, 101, 102, 102, 105, 115, 122, 144, 148, 171, 209, 210, 220, 229, 235, 251, 285, 298, 336, 348, 356, 405, 503, 539, 545, 589, 695, 796], "ζ = 1/2": [82, 88, 90, 90, 94, 110, 115, 129, 137, 147, 201, 211, 213, 219, 220, 225, 242, 265, 266, 282, 342, 348, 376, 421, 528, 542, 543, 585, 685, 782]}, "(0, 0, ζ)": {"ζ = 0": [0, 0, 0, 62, 72, 72, 108, 111, 111, 125, 125, 131, 215, 215, 223, 228, 228, 274, 309, 309, 323, 335, 339, 395, 527, 527, 549, 549, 743, 799], "ζ = 1/2*": [65, 65, 88, 95, 101, 101, 109, 123, 123, 153, 153, 173, 220, 227, 227, 243, 243, 243, 298, 299, 350, 351, 352, 405, 528, 534, 540, 540, 750, 787], "ζ = 1": [81, 89, 89, 93, 93, 106, 115, 115, 137, 140, 221, 221, 224, 224, 224, 262, 266, 266, 284, 285, 355, 355, 378, 413, 534, 534, 535, 606, 715, 772]}}, "density_of_states": {"bin_width_cm-1": 40, "percent_of_modes": [0, 3, 18, 12, 8, 12, 7, 7, 6, 3, 3, 2, 3, 3, 5, 0, 0, 1, 2, 3]}, "mean_frequency_cm-1": 284, "mean_frequency_by_element_cm-1": {"Ba": 102, "In": 186, "Mo": 259, "O": 366}, "debye_temperature_of_the_mean_frequency_K": 546, "widest_gap_cm-1": 75, "branch_groups": [{"branches": 24, "range_cm-1": [0, 421], "kinetic_energy_percent": {"O": 51, "Ba": 25, "In": 12, "Mo": 12}}, {"branches": 4, "range_cm-1": [449, 606], "kinetic_energy_percent": {"O": 96}}, {"branches": 1, "range_cm-1": [681, 750], "kinetic_energy_percent": {"O": 94}}, {"branches": 1, "range_cm-1": [770, 799], "kinetic_energy_percent": {"O": 99}}], "zero_point_energy_meV_per_atom": 52.9, "vibrational_free_energy_meV_per_atom": {"50 K": 53, "100 K": 50, "200 K": 37, "298 K": 16, "600 K": -89, "1000 K": -286}, "vibrational_entropy_J_per_K_mol_atoms": {"50 K": 2.0, "100 K": 7.3, "200 K": 17.3, "298 K": 25.0, "600 K": 40.7, "1000 K": 53.0}, "isochoric_heat_capacity_J_per_K_mol_atoms": {"50 K": 4.6, "100 K": 11.0, "200 K": 17.7, "298 K": 20.7, "600 K": 23.7, "1000 K": 24.5}, "isochoric_specific_heat_at_298_K_J_per_g_K": 0.357, "mean_on_site_force_constant_N_per_m": {"Ba": 98, "In": 272, "Mo": 474, "O": 161}, "rms_displacement_along_one_axis_at_298_K_Å": {"Ba": 0.08, "In": 0.056, "Mo": 0.054, "O": 0.096}, "rms_displacement_along_one_axis_at_0_K_Å": {"Ba": 0.036, "In": 0.03, "Mo": 0.03, "O": 0.062}, "rms_displacement_by_axis_at_298_K_Å": {"Ba": {"c": 0.082, "perpendicular to c": 0.079}, "In": {"c": 0.058, "perpendicular to c": 0.056}, "Mo": {"c": 0.053, "perpendicular to c": 0.054}, "O": {"c": 0.096, "perpendicular to c": 0.096}}}, "ground_state": {"method": "r²SCAN+U", "program": "dft", "energy_above_hull_meV_per_atom": 0, "magnetic_order": "antiferromagnetic"}, "notes_on_the_results": {"notes": ["The optical frequencies at Γ are without the shift of the longitudinal modes, which takes none above the highest.", "The zone's boundary is listed only where a wave doubles the cell. The softest mode there has 100% of its kinetic energy on Ba, and moves the atoms mostly along c. Ba moves furthest.", "The forces are those of its calculated antiferromagnetic order at 0 K."]}, "run_times": {"this_property": ["r²SCAN+U single point, 46 runs (spin-polarised): from 13 s (20 atoms, 108 k-points) to 71 s (40 atoms, 54 k-points) on 16 vCPUs, summing to 36 min.", "PBEsol+U single point, 4 runs (20 atoms, 32 k-points, spin-polarised): from 11 s (light settings) to 16 s on 4 vCPUs (AMD EPYC), summing to 52 s.", "PBEsol+U search for the lowest filling of the orbitals, 2 runs (20 atoms, 8 k-points, spin-polarised, light settings): 9 to 33 s each on 4 vCPUs (AMD EPYC).", "PBEsol+U relaxation, 2 runs (20 atoms, spin-polarised): 15 s (32 k-points, 8 steps) and 17 s (150 k-points, 2 steps) on 16 vCPUs (AMD EPYC).", "PBEsol+U single point with band energies, 2 runs (20 atoms, 150 k-points, spin-polarised): 16 s (bands at 15 k-points) and 18 s (bands at 59 k-points) on 16 vCPUs (AMD EPYC).", "PBEsol+U DFPT permittivity and Born charges with their ground state (20 atoms, 108 k-points, further k-points of its own for the field's response, spin-polarised): 1.9 min on 16 vCPUs (AMD EPYC).", "phonopy, phonon spectrum and thermal properties from given force constants (10 atoms): 6 s on 4 vCPUs (AMD EPYC).", "phonopy, phonon density of states from given force constants (10 atoms): 5 s on 4 vCPUs (AMD EPYC).", "phonopy, phonon dispersion from given force constants (10 atoms): 4 s on 4 vCPUs (AMD EPYC).", "Together these used 11 vCPU-hours."]}}